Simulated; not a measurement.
{"formula": "BaSi4O9", "space_group": "P321", "property": "spontaneous polarisation and its reversal", "method": {"name": "the symmetry of the structure as r²SCAN relaxed it, within 0.03 Å", "program": "dft", "known_error": "A shallow polar well can be lost in this method, as that of SbSI, a real ferroelectric, was in our tests."}, "notes": ["The remaining notes are on the crystal's structure and ground state.", "The measured crystal that matches it was made under high pressure, and may be only metastable at normal pressure.", "A real form can lie above another if it is made at high pressure or temperature. DFT can also misrank two forms, as r²SCAN puts rutile above anatase, and hcp Co above bcc.", "The gap in r²SCAN is typically 20 to 30% too narrow, by our tests."], "structure": {"cell": {"a": 11.266, "c": 4.487}, "sites": [["Ba", "3e", 0.3343, 0, 0], ["Si", "1a", 0, 0, 0], ["Si", "2d", "1/3", "2/3", 0.9032], ["Si", "3f", 0.8188, 0, 0.5], ["Si", "6g", 0.1477, 0.6649, 0.4125], ["O", "3f", 0.5289, 0, 0.5], ["O", "6g", 0.0713, 0.1491, 0.7657], ["O", "6g", 0.1114, 0.7863, 0.33], ["O", "6g", 0.186, 0.6018, 0.1308], ["O", "6g", 0.2586, 0.7406, 0.6759]], "relaxed_in": "r²SCAN", "starting_structure": "a measured one from the Crystallography Open Database"}, "values": {"spontaneous_polarisation_μC_per_cm2": 0}, "ground_state": {"method": "r²SCAN", "program": "dft", "energy_above_hull_meV_per_atom": 30, "magnetic_order": "none"}, "notes_on_the_results": {"notes": ["The polar starting structure relaxes into one that isn't polar, and so has nothing to reverse.", "The remaining notes are on the crystal's structure and ground state.", "The crystal's relaxation began in space group P3 with 42 atoms in the primitive cell, and ended within 0.03 Å of the higher symmetry of space group P321.", "Another structure of this formula, one from the Materials Project in space group P-6c2, lies 21 meV per atom below the crystal."]}}